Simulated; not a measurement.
{"step": "cyclo[CH2CH2CH2CH2CH]* → cyclo[CH2CH2CH2CHCH]* + H*", "face": "Mo₅Si₃(110)", "about": "Part of a network of reactions for the thermal atomic layer deposition of Mo5Si3 on itself. The slab was cut from the crystal at rev-vdW-DF2's lattice (a = 9.661, c = 4.905 Å), and is 6.8 Å thick, with its lowest 39% of atoms held and Si outermost. In rev-vdW-DF2 it had the lowest surface energy of 18 endings of 3 low-index faces that aren't polar, each in its smallest cell, at chemical potentials midway between those of the film's equilibria with its two neighbouring solids. In rev-vdW-DF2's tests of this slab with Cl, CO and an adatom, a finer k-mesh than the energies' moved an energy of adsorption by up to 0.01 eV (0.7%), a wider cell (where the site was the same) by 0.010 eV (0.5%), and more held layers by 0.11 eV (5.8%), where the percentages are of those energies' mean size.", "method": "Plane-wave PAW DFT in our DFT code. rev-vdW-DF2 made the structures and vibrations, from starts that learned potentials proposed, and r²SCAN+rVV10, optB88-vdW and RPBE are single points on those structures. optB88-vdW is close kin to rev-vdW-DF2, so their agreement shows little, and RPBE has no dispersion, so it binds large fragments too weakly. A star marks what is adsorbed. Each fragment is alone in its cell on a clean face, where a film that grows is crowded and rough. Energies are electronic, with no zero-point energy unless they say so. The slab is Mo30Si24, with its lowest 21 atoms held, in a cell of 1.01 nm² by 25 Å, with a dipole correction. Its k-mesh is 2×2 shifted for structures and 3×3 for energies, which are extrapolated from a Gaussian smearing of 0.2 eV. Each energy had a search for lower electronic states. rev-vdW-DF2's also tested for a magnet, and the other methods have spin only where it found one. Wavenumbers are with the slab held still, so by the reduced mass the stretch of a bond to one of its atoms is too low, by up to about half where that atom is much the lighter. Reactants and products are each at their lowest found, and apart, from runs that aren't among those timed here. Atoms count as bonded within 1.22 times the sum of their covalent radii plus 0.1 Å, and hollows of different stacking aren't told apart.", "search": "The learned potential PET-MAD began 18 scans and 40 guesses with the bonds half made, and refined the lowest, which it also tried at 24 other places. Another learned potential climbed from 32 copies of the lowest tops. DFT tried 3 of the lowest paths, and a lower one may exist. Moves between sites and conformers are taken to be faster than the step. One calculator jumped between all these structures, which is the likely cause of any warning on its trajectory's energy.", "known_errors": ["Against 15 barriers of small molecules on Ru, Rh, Ir and NiAl, derived from measurements (three are those of functionals that match molecular beams, one of them RPBE), the mean absolute error was 0.41 eV (46% of the mean size) in rev-vdW-DF2, 0.50 (55%) in r²SCAN+rVV10, 0.35 (39%) in optB88-vdW and 0.16 (18%) in RPBE. On average rev-vdW-DF2 put the 7 from the gas 0.56 eV (77%) too low, the 5 splittings on the surface 0.29 eV (31%) too low and the 3 recombinations 0.28 eV (22%) too high. In rev-vdW-DF2, 29 differences between them of over 0.2 eV (0.87 on average) were 58% off, and 86% had the right sign. So rev-vdW-DF2 missed our pass mark (0.2 eV and 25%, with differences under 50% off and 85% right in sign). RPBE met it. Trends between faces are barely tested. No measured case had a halogen, a precursor or a large ligand, or was on Mo or a silicide.", "A random 162 steps were searched again on PET-MAD alone, about three times as hard and from another seed. In rev-vdW-DF2 its top was over 0.1 eV lower (about 14% of a typical barrier) in 24, and that much higher in 11. Only 10 of the lower ones were converged saddles that lead to the products, and those were at most 0.5 eV lower.", "As a test of the program alone, VASP made r²SCAN+rVV10 single points on the same structures for 1099 steps of smaller fragments without spin. Its barriers differed from our DFT code's by a mean 0.004 eV (0.6% of their mean size), and by at most 0.03."], "outcome": "The top is a saddle that was converged on DFT's forces, with a negative curvature along its mode. DFT relaxations from its two sides gave the structures before and after it. Those could stop at 0.05 eV/Å, so either may be a shelf and no true minimum.", "top_above_the_reactants_eV": {"rev-vdW-DF2": 0.95, "r²SCAN+rVV10": 0.99, "optB88-vdW": 1.04, "RPBE": 1.27, "range": "0.32 eV, 30% of their mean size (0.09 eV without RPBE)"}, "reaction_energy_eV": {"rev-vdW-DF2": -0.58, "r²SCAN+rVV10": -0.65, "optB88-vdW": -0.54, "RPBE": -0.3, "range": "0.35 eV, 68% of their mean size (0.11 eV without RPBE)", "signs": "agree"}, "rates": {"about": "By transition-state theory, at kT/h over the highest in free energy of the top and the two sides, with no tunnelling, diffusion or count of equivalent paths. Where two fragments meet, a constant is per site, and is to be multiplied by both coverages. The adsorbate's atoms vibrate harmonically on a rigid slab, with imaginary modes and those under 50 cm⁻¹ raised to that, which understates the entropy of what is loosely bound.", "°C": [200, 300, 400], "forward": {"rev-vdW-DF2_zero_point_change_to_the_top_eV": -0.17, "rev-vdW-DF2_prefactor_over_the_top_at_300_°C_per_s": "1.6e+12", "log10_rate_constant_per_s": {"rev-vdW-DF2": [3.9, 5.4, 6.5], "r²SCAN+rVV10": [3.4, 5.0, 6.1], "optB88-vdW": [2.9, 4.6, 5.8], "RPBE": [0.4, 2.5, 4.0], "range": [3.5, 2.9, 2.5], "range_without_RPBE": [1.0, 0.8, 0.7]}}, "backward": {"rev-vdW-DF2_zero_point_change_to_the_top_eV": -0.05, "rev-vdW-DF2_prefactor_over_the_top_at_300_°C_per_s": "1.4e+13", "log10_rate_constant_per_s": {"rev-vdW-DF2": [-2.7, 0.1, 2.1], "r²SCAN+rVV10": [-4.0, -0.9, 1.2], "optB88-vdW": [-3.2, -0.3, 1.7], "RPBE": [-3.1, -0.2, 1.8], "range": [1.3, 1.0, 0.9], "range_without_RPBE": [1.3, 1.0, 0.9]}}}, "in_rev-vdW-DF2": {"apart": {"cyclo[CH2CH2CH2CH2CH]*": "C to 1 Si", "cyclo[CH2CH2CH2CHCH]*": "C to 1 Si (×2)", "H*": "H to 2 Mo"}, "along_the_path": {"before": {"eV_against_the_top_on_the_structures_mesh": -0.89, "parting_C12–H13_Å": 1.1, "bonded": "C to 1 Si"}, "top": {"eV_against_the_top_on_the_structures_mesh": 0.0, "parting_C12–H13_Å": 1.57, "bonded": "C to 1 Si; C to 1 Mo; H to 2 Mo"}, "after": {"eV_against_the_top_on_the_structures_mesh": -0.25, "parting_C12–H13_Å": 2.19, "bonded": "C to 1 Si; C to 1 Mo; H to 2 Mo"}}, "at_the_top": {"bonds_to_the_slab_Å": {"C1–Si(s)": [1.93], "C12–Mo(s)": [2.46], "H13–Mo(s)": [1.79, 2.11]}, "own_bonds_Å": {"C1–C3": 1.54, "C3–C6": 1.53, "C6–C9": 1.53, "C1–C12": 1.57, "C9–C12": 1.54}, "bader_charge_e": -0.88, "bader_charges_e": {"C1": -0.6, "C3": 0.03, "C6": 0.04, "C9": 0.04, "C12": -0.19}, "work_function_eV": {"clean": 4.92, "with_it": 4.24}, "d_band_centre_of_the_bonded_atoms_when_clean_eV": -0.32, "largest_move_of_a_slab_atom_Å": 0.16, "wavenumbers_cm-1": "845i 65 71 125 204 243 263 363 469 549 612 669 816 847 852 903 917 957 993 1018 1035 1064 1137 1161 1186 1228 1257 1276 1280 1284 1415 1427 1441 1707 2875 2881 2891 2934 2969 2986 2988 2992", "structure_Å": "C1 0.00 0.00 1.83; H2 0.15 -0.98 2.32; C3 -0.71 0.96 2.81; H4 -1.38 0.42 3.49; H5 -1.33 1.70 2.26; C6 0.44 1.70 3.50; H7 0.91 1.05 4.26; H8 0.12 2.63 3.99; C9 1.42 1.95 2.34; H10 2.43 2.25 2.65; H11 1.02 2.76 1.70; C12 1.42 0.62 1.57; H13 2.30 1.30 0.46; H14 2.21 -0.05 1.96; Si(s) -0.79 -0.38 0.11; Mo(s) 1.63 0.30 -0.86; Mo(s) 3.46 2.30 -1.00"}}, "run_times": ["a search for a fragment's poses with the learned potential PET-MAD (68 atoms): 678 s on 16 vCPUs (Intel Xeon).", "a search for a step's saddles with the learned potential PET-MAD (68 atoms): 1,623 s on 16 vCPUs (AMD EPYC).", "rev-vdW-DF2 search for a saddle and its ends in our DFT code, with the learned potential PET-MAD choosing the steps, 2 runs (68 atoms): 285 to 692 s each on 16 vCPUs (AMD EPYC, Intel Xeon).", "rev-vdW-DF2 relaxation of a slab in our DFT code (54 atoms): 20 s on 16 vCPUs (AMD EPYC).", "rev-vdW-DF2 single point on a slab in our DFT code, with a search for lower electronic states, 3 runs (54 to 68 atoms): 17 to 224 s each on 16 vCPUs (AMD EPYC, Intel Xeon).", "r²SCAN+rVV10 single point on a slab in our DFT code, with a search for lower electronic states, 2 runs (54 to 68 atoms): 51 to 213 s each on 16 vCPUs (AMD EPYC, Intel Xeon).", "optB88-vdW single point on a slab in our DFT code, with a search for lower electronic states, 2 runs (54 to 68 atoms): 31 to 41 s each on 16 vCPUs (AMD EPYC, Intel Xeon).", "RPBE single point on a slab in our DFT code, with a search for lower electronic states, 2 runs (54 to 68 atoms): 31 to 41 s each on 16 vCPUs (AMD EPYC, Intel Xeon).", "searches for saddles and their ends with a learned potential, and not DFT (68 atoms): 29 s on one shared H100.", "rev-vdW-DF2 force constants of an adsorbate by finite differences in our DFT code, 3 runs (68 atoms): 248 to 636 s each on 16 vCPUs (AMD EPYC, Intel Xeon)."]}